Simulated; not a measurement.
{"formula": "ZrTi2Ni", "space_group": "Cmcm", "property": "electric field gradients and quadrupole couplings", "method": {"name": "r²SCAN", "program": "our DFT code", "known_error": "In our tests on 74 crystals, 83 quadrupole couplings of various elements lay typically 10% from the measured ones, and within 25% four times in five, though small ones can be far off."}, "notes": ["The gradients are for atoms at rest. Vzz is the tensor's principal value of largest size. A coupling is the size of eQVzz/h, for the isotope's tabulated quadrupole moment Q (Stone, IAEA, INDC(NDS)-0833, 2021).", "The gradient at Ni is less sure than the known error says. In our repeats of gradients over 0.3 × 10²¹ V/m² that passed our other checks, our DFT code's and VASP's sizes differed by over a quarter at 17 of 48 sites of Ni and 12 of 44 of Ir, against 4% of all others."], "caution": "Some of these results are doubtful; see the notes after them.", "structure": {"cell": {"a": 4.176, "b": 10.085, "c": 6.431}, "sites": [["Zr", "4c", 0, 0.0543, 0.25], ["Ti", "8f", 0, 0.358, 0.0382], ["Ni", "4c", 0, 0.7873, 0.25]], "relaxed_in": "r²SCAN", "starting_structure": "a calculated one from the Alexandria database"}, "values": {"sites": {"Zr": {"Vzz_1e21_V_per_m2": -5.72, "asymmetry": 0.39, "isotope": "91Zr", "quadrupole_coupling_size_MHz": 24.3, "highest_NQR_line_MHz": 7.1}, "Ti": {"Vzz_1e21_V_per_m2": 3.49, "asymmetry": 0.57, "Vzz_axis": "along c", "isotope": "49Ti", "quadrupole_coupling_size_MHz": 20.8, "highest_NQR_line_MHz": 4.31}, "Ni": {"Vzz_1e21_V_per_m2": 3.32, "asymmetry": 0.11, "isotope": "61Ni", "quadrupole_coupling_size_MHz": 13.0, "highest_NQR_line_MHz": 6.52}}}, "ground_state": {"method": "r²SCAN", "program": "our DFT code", "energy_above_hull_meV_per_atom": 16, "magnetic_order": "none"}, "notes_on_the_results": {"notes": ["At Zr and Ni, a coarser mesh of k-points may change the gradient by up to a quarter, or by 0.04 × 10²¹ V/m² where it is small."]}, "run_times": {"this_property": ["Our DFT code, r²SCAN single point with electric field gradients, 2 runs (8 atoms): 12 s (1,350 k-points) and 24 s (3,000 k-points) on 16 vCPUs (AMD EPYC)."]}}